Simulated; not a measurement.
{"formula": "TiMnAu4", "space_group": "P4/mmm", "property": "optical response and colour of a metal", "method": {"name": "r²SCAN", "program": "dft", "known_error": "In our tests on 21 metals, its reflectance near 633 nm missed the measured one by 4 percentage points in the median, but by 19 to 28 in copper, TiN and AuAl₂, and in an earlier test by 38 in VN."}, "notes": ["The spectrum is that of independent particles, without local fields or spin–orbit coupling. The free electrons' damping isn't calculated, but taken as 0.1 eV. The transitions between bands are smeared by 0.1 eV, and their lifetimes, which would smooth peaks and dips, are left out.", "A reflectance is a flat surface's at normal incidence, and the colour is that of its mirror reflection in daylight. They and ε are means over polarisations. The film is free-standing and has that mean ε, and the sunlight is AM1.5G. The sphere is far smaller than the wavelength, and a value for a range is a mean over photon energy.", "r²SCAN puts the filled d bands of Au too high, so any transitions from them begin too low, in a true metal by some tenths of an eV. These are the figures of the magnetic order that is given, and can change much with that order. The plasma energy and colour can be far off if the moments are false.", "The lowest plasmon is taken as the first energy at which ε₁ rises through zero with an ε₂ under 2, or under 5 if that zero is sharp. The strongest peak of energy loss can lie far higher. Over 8 eV ε₁ often grazes zero, so the plasmon can be many eV wide, and another zero could have counted. Its energy hasn't been tested against measurement.", "The remaining notes are on the crystal's structure and ground state.", "r²SCAN can give a metal moments that are too large, or that the real one lacks, and can choose the wrong order."], "structure": {"cell": {"a": 3.417, "c": 8.679}, "sites": [["Ti", "1a", 0, 0, 0], ["Mn", "1d", 0.5, 0.5, 0.5], ["Au", "2g", 0, 0, 0.3382], ["Au", "2h", 0.5, 0.5, 0.1641]], "relaxed_in": "r²SCAN", "starting_structure": "a calculated one from the Alexandria database"}, "values": {"unscreened_plasma_energy_of_free_electrons_eV": 4.06, "least_unscreened_plasma_energy_over_polarisations_eV": 3.86, "polarisation_of_plasmon_and_onset": "none, as they are those of the mean ε", "lowest_plasmon_eV": 10.9, "interband_onset_eV": null, "reflectance_percent": {"450 nm": 48, "550 nm": 48, "633 nm": 47, "650 nm": 47}, "permittivity_at_633_nm": {"ε1": 2.5, "ε2": 16}, "interband_ε2": {"0.5 eV": 30, "0.75 eV": 31, "1 eV": 35, "1.25 eV": 23, "1.5 eV": 24, "2 eV": 15, "3 eV": 15, "5 eV": 9.9}, "colour_CIELAB": {"L*": 74, "a*": 1, "b*": -1, "C*": 1}, "sunlight_absorbed_by_an_opaque_piece_percent": 47, "daylight_through_a_10_nm_film_percent": 28, "width_of_hyperbolic_range_eV": 0.0, "absorption_of_a_small_sphere_in_water_um2_per_um3": {"400 to 700 nm": 14, "700 to 1350 nm": 5.8}, "mean_interband_ε2_from_800_to_2500_nm": 28}, "ground_state": {"method": "r²SCAN", "program": "dft", "energy_above_hull_meV_per_atom": 16, "magnetic_order": "ferrimagnetic"}, "notes_on_the_results": {"notes": ["The free electrons' plasma energy is 4.06 eV (4.2 across c and 3.9 along c). The mean ε₁ first rises through zero at 0.73 eV, but with an ε₂ of 34 that is too damped to count as a plasmon. The lowest zero that is sharp, or has little loss, is the plasmon at 10.90 eV.", "Up to 8 eV, the mean ε₂ of the transitions between bands has a local peak of 34 at 0.9 eV. It is already over 1 at 0.3 eV, the lowest energy that is looked at, so no onset is given. A clear window, in which it stays under 1 just above the plasmon, is looked for only where the plasmon lies under 5 eV.", "At 633 nm, by axis, ε is 6.2 + 13i across c and −5.0 + 21i along c. Depending on the polarisation, it reflects 41% across c and 60% along c, a contrast of 19 points.", "The absorption of a small sphere of it in water has no strong, clear peak between 0.5 and 5 eV, but rises to 53 μm² per μm³ by 5 eV. The sphere's plasmon needs ε₁ near −3.5 and a small ε₂.", "From 1.65 eV to 2.41 eV, ε₁ is negative for one polarisation and positive for another, and that is the widest of several such stretches. But to count as hyperbolic it has to be larger in size than ε₂ in both, and no such range is 0.05 eV wide. Within that stretch it comes nearest at 1.84 eV, where ε is 3.6 + 13i across c and −6.0 + 25i along c."]}, "run_times": {"this_property": ["r²SCAN single point with independent-particle optics (6 atoms, 800 k-points, 400-point k-mesh for the optics, 96 bands, k·p interpolation between the k-points, spin-polarised): 90 s on 4 vCPUs (AMD EPYC)."]}}